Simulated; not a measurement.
{"formula": "Sr2CoTaO6", "space_group": "Fm-3m", "property": "point defect", "of": {"defect": "Ti on Ta's site"}, "method": {"name": "HSE06 supercell at one k-point, with the atoms held where r²SCAN left them after a search in PBEsol, and corrected for its size", "program": "VASP 6.6.1, with our DFT code for the band gap and the permittivities, and pydefect 0.10.1 for the correction", "known_error": "Only two deep acceptors' levels were checked, which were 0.06 and 0.13 eV deeper than measured; it binds localised holes less deeply than our study in r²SCAN, by up to 2 eV in the widest gaps."}, "notes": ["Charges from +1 to −1 were calculated, in a supercell of 60 atoms whose images lie 9.5 Å apart. There, at one mean-value k-point, away from Γ, VASP relaxed eight defect structures with PBEsol, and then, with r²SCAN, the best at each charge that the defect held. A relaxation stops, often at its first step in the second functional, once it is predicted to gain under 4 meV more in the first or 8 meV in the second, and that gain is counted. One that runs out of steps may have up to 50 meV left. The size correction (after Kumagai and Oba) uses a static permittivity of 21.", "Where Ti has a partly filled d or f shell, its levels are less sure, since its structures and spins come from semilocal functionals, and a hybrid too can misplace such a shell.", "Only the nearest neighbours are listed, so longer bonds may be left out. The host's Co may turn high-spin beside a defect, which wasn't sought, so lower states may have been missed.", "HSE06 may make the gap of a non-magnetic compound of Co far too wide, as it does pyrite's by over 1 eV, so levels may lie nearer one edge or both than is given.", "The remaining notes are on the crystal's structure and ground state.", "The gap in r²SCAN is typically 20 to 30% too narrow, by our tests."], "caution": "Some of these results are doubtful; see the notes after them.", "values": {"host_band_gap_eV": 3.98, "stable_charges": [0, -1], "further_charges_may_be_stable": true, "transition_levels": [{"charges": "0/-1", "above_valence_band_eV": 0.93, "below_conduction_band_eV": 3.05}]}, "structure": {"cell": {"a": 7.765}, "sites": [["Sr", "8c", 0.25, 0.25, 0.25], ["Co", "4a", 0, 0, 0], ["Ta", "4b", 0.5, 0.5, 0.5], ["O", "24e", 0.2461, 0, 0]], "relaxed_in": "r²SCAN", "starting_structure": "a calculated one from the Open Quantum Materials Database"}, "ground_state": {"method": "r²SCAN", "program": "our DFT code", "energy_above_hull_meV_per_atom": 0, "magnetic_order": "none"}, "notes_on_the_results": {"notes": ["VASP then ran HSE06 on two of the defect's structures and on the perfect cell, with the atoms held. Those are the states that were stable in r²SCAN or might become so, with any other spin that lay lowest in PBEsol but that neither of the two could hold, and the hybrid hasn't tested any other charge. The valence-band top is the perfect cell's highest level, moved by r²SCAN's step from its k-point to the true top, and the gap of 4.0 eV is HSE06's by our DFT code. These values leave out spin–orbit coupling, which narrows the ground state's gap by 0.03 eV.", "As the Fermi level rises through the gap, the defect's charge goes from 0 to −1. (0/−1) lies 0.93 eV above the valence-band top and 3.05 eV below the conduction-band bottom. No positive state was found to be stable in the gap (but no starting structure put a second hole into the first one's distortion).", "Counting from the valence-band top, the study from r²SCAN's energies, in the same gap, has (0/−1) at 0.58 eV. That study's energy at a charge of 0 isn't plain r²SCAN's, whose self-interaction tends to spread a carrier. The trapped hole's energy is taken from its orbital, as calculated in the same structure without that carrier.", "At a charge of −1, it has 6 O at 1.96 Å, where Ta had 6 O at 1.97 Å. At a charge of 0, with one unpaired electron and 79% of the atoms' spin on one Co, it has 6 O at 1.89 to 2.11 Å, where Ta had 6 O at 1.97 Å.", "At a charge of 0, HSE06 leaves a force of 0.8 eV/Å, net of any in the perfect cell, on an atom, so that state might gain up to some tenths of an eV by relaxing. With self-interaction taken out, the study in r²SCAN traps a hole 0.58 eV from the valence-band top, at a charge of 0. Methods can differ by half an eV or more on such a carrier, even on one structure."]}, "run_times": {"this_property": ["Our DFT code, r²SCAN single point (10 atoms, 5×5×5 k-mesh): 5 s on 4 vCPUs (AMD EPYC).", "Our DFT code, HSE06 single point with band energies (10 atoms, 5×5×5 k-mesh, bands at 1 k-point): 11 s on 16 vCPUs (AMD EPYC).", "Our DFT code, r²SCAN single point with band energies (10 atoms, 6×6×6 k-mesh, bands at 4 k-points): 6 s on 4 vCPUs (AMD EPYC).", "Our DFT code, r²SCAN DFPT Γ-point phonons, permittivity and Born charges with their ground state (10 atoms, 5×5×5 k-mesh, further k-points of its own for the field's response): 27 s on 16 vCPUs (AMD EPYC).", "pydefect, finite-size charge corrections, 13 runs: 2 to 3 s each on 4 vCPUs (AMD EPYC), summing to 38 s.", "Its runs, timed or not, include those on the perfect crystal, and the semilocal search for the defect's structures."]}}